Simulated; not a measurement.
{"formula": "TiRuRhAl", "space_group": "F-43m", "property": "Seebeck coefficient against doping and temperature", "of": {"carriers": "holes"}, "method": {"name": "Boltzmann equation at a constant relaxation time, on r²SCAN's bands with spin–orbit coupling", "program": "The DFT code and BoltzTraP2 26.3.1", "known_error": "In our tests on six undoped semimetals at 300 K, it had the wrong sign in four, and missed the measured coefficients by 9 to 177 μV/K. In later tests with the DFT code on ScAs and WSi₂, whose bands overlap by over 1 eV, it had the right signs, and missed their small coefficients by up to 7 μV/K. In our tests on 18 doped crystals with gaps under 1 eV in r²SCAN, it missed 76 measured coefficients by 24 μV/K in the median, and nine in ten by under 100."}, "notes": ["BoltzTraP2 interpolated the bands from 194 k-points that symmetry leaves distinct, and misses further points near the edges by about 2 meV.", "In an intermetallic compound of a transition metal, HSE06 can make the gap far too wide.", "Each mass is that of one parabolic band with as many holes and the same conductivity or Seebeck coefficient. Those are of the holes alone, and count the undoped crystal's own among them.", "While one sign of carrier conducts, the coefficient depends on how the relaxation time changes with energy, and not on its length. The second set of values has scattering in proportion to the density of states, which in doped crystals missed measurements by more, nearly always falling short, and sometimes had the wrong sign.", "Doping only moves the Fermi level in the static crystal's bands, which is crude at 10²¹ per cm³. Phonon drag and polarons are left out, and whether the crystal can be so doped or so heated isn't calculated.", "The remaining notes are on the crystal's structure and ground state.", "In an intermetallic compound, boride, carbide or silicide of a transition metal, the gap in r²SCAN can be too wide as well as too narrow."], "caution": "Some of these results are doubtful; see the notes after them.", "values": {"net_doping_per_cm3": [1e+18, 1e+19, 1e+20, 1e+21], "seebeck_coefficient_microvolt_per_K": {"300 K": [-35, 60, 87, 25], "600 K": [-19, 0, 104, 52], "900 K": [1, 8, 67, 80]}, "seebeck_coefficient_with_scattering_by_density_of_states_microvolt_per_K": {"300 K": [102, 95, 49, 3], "600 K": [96, 97, 80, 7], "900 K": [90, 90, 84, 14]}, "conductivity_over_relaxation_time_1e18_per_ohm_m_s": {"300 K": [1.8, 2.0, 10, 78], "600 K": [7.8, 7.8, 12, 76], "900 K": [16, 16, 18, 73]}, "undoped_seebeck_coefficient_microvolt_per_K": {"300 K": -47, "600 K": -21, "900 K": 0}, "undoped_seebeck_coefficient_with_scattering_by_density_of_states_microvolt_per_K": {"300 K": 103, "600 K": 96, "900 K": 90}, "undoped_conductivity_over_relaxation_time_1e18_per_ohm_m_s": {"300 K": 1.8, "600 K": 7.8, "900 K": 16}, "undoped_carriers_of_each_sign_per_cm3": {"300 K": 9.3e+18, "600 K": 4.5e+19, "900 K": 1.1e+20}, "fermi_level_below_the_valence_band_top_eV": {"300 K": [0.02, 0.04, 0.14, 0.47], "600 K": [0.06, 0.06, 0.13, 0.46], "900 K": [0.09, 0.09, 0.14, 0.44]}, "conductivity_mass_in_electron_masses": {"300 K": [0.25, 0.26, 0.27, 0.36], "600 K": [0.28, 0.28, 0.29, 0.37], "900 K": [0.3, 0.3, 0.31, 0.39]}, "seebeck_mass_in_electron_masses": {"300 K": [0.51, 0.53, 0.66, 0.83], "600 K": [0.65, 0.65, 0.68, 0.88], "900 K": [0.71, 0.71, 0.73, 0.94]}, "highest_power_factor_over_relaxation_time_1e10_W_per_m_K2_s": {"300 K": 7.9, "600 K": 22, "900 K": 47}, "doping_at_that_power_factor_per_cm3": {"300 K": 9e+19, "600 K": 4e+20, "900 K": 1e+21}, "seebeck_coefficient_at_that_power_factor_microvolt_per_K": {"300 K": 94, "600 K": 78, "900 K": 80}, "with_a_coefficient_of_at_least_100_microvolt_per_K": {"highest_power_factor_over_relaxation_time_1e10_W_per_m_K2_s": {"300 K": 7.8, "600 K": 21, "900 K": 42}, "doping_at_that_power_factor_per_cm3": {"300 K": 7e+19, "600 K": 2e+20, "900 K": 5e+20}, "seebeck_coefficient_at_that_power_factor_microvolt_per_K": {"300 K": 101, "600 K": 100, "900 K": 100}}, "gap_of_these_bands_eV": 0.04}, "structure": {"cell": {"a": 6.048}, "sites": [["Ti", "4a", 0, 0, 0], ["Ru", "4c", 0.25, 0.25, 0.25], ["Rh", "4d", 0.75, 0.75, 0.75], ["Al", "4b", 0.5, 0.5, 0.5]], "relaxed_in": "r²SCAN", "starting_structure": "a calculated one from the Alexandria database"}, "ground_state": {"method": "r²SCAN", "program": "dft", "energy_above_hull_meV_per_atom": 0, "magnetic_order": "none"}, "notes_on_the_results": {"notes": ["The undoped crystal's own electrons and holes change the coefficient by 10 μV/K or more up to 10¹⁹ per cm³ at 300 K, up to 10²⁰ at 600 K and up to 10²⁰ at 900 K, and the second set's often at heavier doping and lower temperature too. Those values, of which some even have their sign reversed, hang on the gap, and on giving electrons and holes the same relaxation time. HSE06 gives these bands a gap of 0.45 eV.", "The bands have a gap of 0.04 eV, against a gap of 0.08 eV without spin–orbit coupling. A narrow gap or an overlap can change much with the method, and these results with it.", "Within 0.3 eV of their top, the valence bands have maxima at Γ (one valley, shared by 2 bands) and at Γ (one valley, 0.09 eV lower).", "The undoped values hang on the gap, and the coefficient above all on the assumption that electrons and holes have the same relaxation time. At 300 and 600 K the two sets disagree even in its sign, so the bands alone don't settle it.", "The highest power factor is sought among the dopings of 10¹⁷ to 10²¹ per cm³ that give the coefficient the carriers' own sign, and leave the Fermi level within 0.5 eV of the gap. At 900 K it is still rising at one of those limits. At 300, 600 and 900 K its coefficient is under 100 μV/K in size, so the carriers' own conduction of heat would leave a poor thermoelectric."]}, "run_times": {"this_property": ["r²SCAN+SOC single point with band energies, 4 runs (4 atoms, 1,024 k-points): from 9 s (bands at 35 k-points) to 28 s (bands at 72 k-points) on 4 vCPUs, summing to 64 s.", "BoltzTraP2, band interpolation and Boltzmann transport (4 atoms, 12 bands, 194 irreducible k-points): 26 s on 4 vCPUs (AMD EPYC).", "BoltzTraP2, band interpolation and search for valleys (4 atoms, 12 bands, 194 irreducible k-points): 35 s on 4 vCPUs (AMD EPYC).", "Together these used 8.3 vCPU-minutes."]}}